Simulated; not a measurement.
{"formula": "CaSnO3", "space_group": "R-3", "property": "point defect", "of": {"defect": "Sn on Ca's site"}, "method": {"name": "HSE06 supercell at one k-point, with the atoms held where r²SCAN left them after a search in PBEsol, and corrected for its size", "program": "VASP 6.6.1, with our DFT code for the band gap and the permittivities, and pydefect 0.10.1 for the correction", "known_error": "This sort of defect wasn't checked systematically, but donors' levels deeper than 0.1 eV were 0.3 eV from measured ones on average, and anion vacancies' 0.5 eV."}, "notes": ["Charges from +2 to 0 were calculated, in a supercell of 60 atoms whose images lie 9.8 Å apart. There, at one mean-value k-point, away from Γ, VASP relaxed nine defect structures with PBEsol, and then, with r²SCAN, the best at each charge that the defect held. A relaxation stops, often at its first step in the second functional, once it is predicted to gain under 4 meV more in the first or 8 meV in the second, and that gain is counted. One that runs out of steps may have up to 50 meV left. The size correction (after Kumagai and Oba) uses a static permittivity of 10.1.", "VASP then ran HSE06 on three of the defect's structures and on the perfect cell, with the atoms held. Those are the states that were stable in r²SCAN or might become so, and the hybrid hasn't tested any other charge. The valence-band top is the perfect cell's highest level, moved by r²SCAN's step from its k-point to the true top, and the gap of 4.8 eV is HSE06's by our DFT code. These values leave out spin–orbit coupling, which hardly changes the ground state's gap.", "The remaining notes are on the crystal's structure and ground state.", "A real form can lie above another if it is made at high pressure or temperature. DFT can also misrank two forms, as r²SCAN puts rutile above anatase, and hcp Co above bcc.", "The gap in r²SCAN is typically 20 to 30% too narrow, by our tests."], "caution": "Some of these results are doubtful; see the notes after them.", "structure": {"cell": {"a": 5.502, "c": 15.3}, "sites": [["Ca", "6c", 0, 0, 0.1376], ["Sn", "6c", 0, 0, 0.3456], ["O", "18f", 0.0195, 0.3885, 0.924]], "relaxed_in": "r²SCAN", "starting_structure": "a measured one from the Crystallography Open Database"}, "values": {"host_band_gap_eV": 4.79, "stable_charges": [2, 0], "further_charges_may_be_stable": true, "transition_levels": [{"charges": "+2/0", "above_valence_band_eV": 3.36, "below_conduction_band_eV": 1.43}]}, "ground_state": {"method": "r²SCAN", "program": "our DFT code", "energy_above_hull_meV_per_atom": 13, "magnetic_order": "none"}, "notes_on_the_results": {"notes": ["As the Fermi level rises through the gap, the defect's charge goes from +2 to 0. (+2/0) lies 3.36 eV above the valence-band top and 1.43 eV below the conduction-band bottom. It takes more than one electron at once (negative U), and there the charge +1 lies 0.22 eV higher. No negative state was found to be stable in the gap.", "Counting from the valence-band top, the study from r²SCAN's energies, in the same gap, has (+2/0) at 3.39 eV.", "At a charge of +2, it has 6 O at 2.08 to 2.22 Å, where Ca had 6 O at 2.29 to 2.46 Å. At a charge of 0, it has 6 O at 2.33 to 2.54 Å, where Ca had 6 O at 2.29 to 2.46 Å.", "No run was made at a negative charge, since the search stops where PBEsol shows no level of the defect's own for more electrons, so such a state isn't ruled out.", "Places off the site weren't searched at a charge of +2, and so small an ion may lie lower at one. Only the nearest neighbours are listed, so longer bonds may be left out.", "HSE06 often makes so wide a gap too narrow, by a few tenths of an eV or, in the widest, by over 2 eV, so levels may lie further from one edge or both than is given, and one just inside the true gap may be missed.", "The remaining notes are on the crystal's structure and ground state.", "The crystal lies 13 meV per atom above another structure of this formula, a measured one (COD 9015404) in space group Pnma."]}, "run_times": {"this_property": ["Our DFT code, HSE06 single point with band energies (10 atoms, 50 k-points, bands at 2 k-points): 24 s on 16 vCPUs (AMD EPYC).", "Our DFT code, r²SCAN single point with band energies (10 atoms, 196 k-points, bands at 4 k-points): 8 s on 4 vCPUs (AMD EPYC).", "Our DFT code, r²SCAN DFPT Γ-point phonons, permittivity and Born charges with their ground state (10 atoms, 4×4×4 k-mesh, further k-points of its own for the field's response): 13 s on 16 vCPUs (AMD EPYC).", "pydefect, finite-size charge corrections, 8 runs: 2 s each on 4 vCPUs (AMD EPYC), summing to 16 s.", "Its runs, timed or not, include those on the perfect crystal, and the semilocal search for the defect's structures."]}}